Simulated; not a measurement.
{"formula": "Cu2HgGeTeSe3", "space_group": "Cm", "property": "Seebeck coefficient against doping and temperature", "of": {"carriers": "holes"}, "method": {"name": "Boltzmann equation at a constant relaxation time, on r²SCAN's bands with spin–orbit coupling and without rVV10", "program": "The DFT code and BoltzTraP2 26.3.1", "known_error": "In our tests on six undoped semimetals at 300 K, it had the wrong sign in four, and missed the measured coefficients by 9 to 177 μV/K. In later tests with the DFT code on ScAs and WSi₂, whose bands overlap by over 1 eV, it had the right signs, and missed their small coefficients by up to 7 μV/K. In our tests on 18 doped crystals with gaps under 1 eV in r²SCAN, it missed 76 measured coefficients by 24 μV/K in the median, and nine in ten by under 100."}, "notes": ["BoltzTraP2 interpolated the bands from 575 k-points that symmetry leaves distinct, and misses further points near the edges by about 1 meV.", "Each mass is that of one parabolic band with as many holes and the same conductivity or Seebeck coefficient. Those are of the holes alone, and count the undoped crystal's own among them.", "The values without an axis are for grains of all orientations side by side. In so low a symmetry the axes are the conductivity's principal ones, which are found anew at each doping and temperature.", "While one sign of carrier conducts, the coefficient depends on how the relaxation time changes with energy, and not on its length. The second set of values has scattering in proportion to the density of states, which in doped crystals missed measurements by more, nearly always falling short, and sometimes had the wrong sign. Among undoped semimetals it had the measured sign in CoSi, NbP, NbAs, TaAs and ScAs, but on r²SCAN's bands not in Fe₂VAl.", "Doping only moves the Fermi level in the static crystal's bands, which is crude at 10²¹ per cm³. Phonon drag and polarons are left out, and whether the crystal can be so doped or so heated isn't calculated.", "The remaining notes are on the crystal's structure and ground state.", "r²SCAN+rVV10 puts Cu's and Ag's filled d levels too high, so such a compound's gap is typically 0.6 to 1.1 eV too narrow, and can close."], "caution": "Some of these results are doubtful; see the notes after them.", "values": {"net_doping_per_cm3": [1e+18, 1e+19, 1e+20, 1e+21], "seebeck_coefficient_microvolt_per_K": {"300 K": [-38, 23, 115, 56], "600 K": [-50, -24, 143, 103], "900 K": [-53, -40, 89, 137]}, "seebeck_coefficient_with_scattering_by_density_of_states_microvolt_per_K": {"300 K": [-96, -106, 7, 15], "600 K": [-88, -94, -92, 24], "900 K": [-77, -81, -100, 2]}, "seebeck_coefficient_by_axis_microvolt_per_K": {"best conducting": {"300 K": [-36, 30, 118, 57], "600 K": [-46, -19, 150, 106], "900 K": [-47, -34, 98, 138]}, "second": {"300 K": [-62, 27, 113, 50], "600 K": [-78, -56, 154, 93], "900 K": [-81, -72, 111, 124]}, "third": {"300 K": [-11, 8, 114, 61], "600 K": [-23, 3, 115, 112], "900 K": [-28, -14, 49, 150]}}, "conductivity_over_relaxation_time_1e18_per_ohm_m_s": {"300 K": [1.5, 1.4, 4.0, 33], "600 K": [3.6, 3.4, 4.6, 32], "900 K": [6.6, 6.4, 6.5, 30]}, "conductivity_over_relaxation_time_by_axis_1e18_per_ohm_m_s": {"best conducting": {"300 K": [1.7, 1.6, 5.1, 42], "600 K": [4.3, 4.1, 5.8, 41], "900 K": [8.1, 7.8, 8.1, 39]}, "second": {"300 K": [1.5, 1.4, 4.5, 33], "600 K": [3.4, 3.1, 4.7, 31], "900 K": [6.2, 5.9, 6.0, 28]}, "third": {"300 K": [1.2, 1.2, 2.5, 23], "600 K": [3.0, 2.9, 3.3, 23], "900 K": [5.5, 5.4, 5.3, 22]}}, "undoped_seebeck_coefficient_microvolt_per_K": {"300 K": -45, "600 K": -52, "900 K": -54}, "undoped_seebeck_coefficient_with_scattering_by_density_of_states_microvolt_per_K": {"300 K": -94, "600 K": -87, "900 K": -77}, "undoped_seebeck_coefficient_by_axis_microvolt_per_K": {"best conducting": {"300 K": -44, "600 K": -49, "900 K": -49}, "second": {"300 K": -67, "600 K": -80, "900 K": -82}, "third": {"300 K": -19, "600 K": -26, "900 K": -30}}, "undoped_conductivity_over_relaxation_time_1e18_per_ohm_m_s": {"300 K": 1.5, "600 K": 3.6, "900 K": 6.6}, "undoped_conductivity_over_relaxation_time_by_axis_1e18_per_ohm_m_s": {"best conducting": {"300 K": 1.7, "600 K": 4.3, "900 K": 8.1}, "second": {"300 K": 1.5, "600 K": 3.4, "900 K": 6.2}, "third": {"300 K": 1.2, "600 K": 3.0, "900 K": 5.6}}, "undoped_carriers_of_each_sign_per_cm3": {"300 K": 7.2e+18, "600 K": 2e+19, "900 K": 4.3e+19}, "fermi_level_below_the_valence_band_top_eV": {"300 K": [0.0, 0.02, 0.1, 0.29], "600 K": [-0.04, -0.02, 0.06, 0.28], "900 K": [-0.07, -0.06, 0.01, 0.25]}, "conductivity_mass_in_electron_masses": {"300 K": [0.59, 0.61, 0.71, 0.86], "600 K": [0.72, 0.73, 0.76, 0.89], "900 K": [0.82, 0.82, 0.83, 0.95]}, "seebeck_mass_in_electron_masses": {"300 K": [0.72, 0.77, 1.0, 1.9], "600 K": [1.1, 1.1, 1.2, 1.9], "900 K": [1.4, 1.4, 1.5, 1.8]}, "highest_power_factor_over_relaxation_time_1e10_W_per_m_K2_s": {"300 K": 10, "600 K": 34, "900 K": 56}, "doping_at_that_power_factor_per_cm3": {"300 K": 1e+21, "600 K": 1e+21, "900 K": 1e+21}, "seebeck_coefficient_at_that_power_factor_microvolt_per_K": {"300 K": 56, "600 K": 103, "900 K": 137}, "with_a_coefficient_of_at_least_100_microvolt_per_K": {"highest_power_factor_over_relaxation_time_1e10_W_per_m_K2_s": {"300 K": 6.2}, "doping_at_that_power_factor_per_cm3": {"300 K": 2e+20}, "seebeck_coefficient_at_that_power_factor_microvolt_per_K": {"300 K": 101}}, "overlap_of_these_bands_eV": 0.06}, "structure": {"cell": {"a": 8.31, "b": 8.282, "c": 6.941, "beta": 126.05}, "sites": [["Cu", "4b", 0, 0.236, 0], ["Hg", "2a", 0.49, 0, 0.483], ["Ge", "2a", 0.9752, 0, 0.4796], ["Te", "2a", 0.3611, 0, 0.7716], ["Se", "2a", 0.8885, 0, 0.7549], ["Se", "4b", 0.3536, 0.2706, 0.2137]], "relaxed_in": "r²SCAN+rVV10", "starting_structure": "a calculated one from the Open Quantum Materials Database"}, "ground_state": {"method": "r²SCAN+rVV10", "program": "dft", "energy_above_hull_meV_per_atom": 25, "magnetic_order": "none"}, "notes_on_the_results": {"notes": ["The undoped crystal's own electrons and holes change the coefficient by 10 μV/K or more up to 10¹⁹ per cm³ at 300 K, up to 10²⁰ at 600 K and up to 10²⁰ at 900 K, and the second set's often at heavier doping and lower temperature too. Those values, of which some even have their sign reversed, hang on the overlap, and on giving electrons and holes the same relaxation time. r²SCAN can close a real gap. HSE06 gives these bands a gap of 0.38 eV.", "The bands have an overlap of 0.06 eV, against a gap or overlap of under 0.05 eV without spin–orbit coupling. A narrow gap or an overlap can change much with the method, and these results with it.", "Within 0.3 eV of their top, the valence bands have maxima at a point near k = (0.06, 0.03, −0.04) (2 valleys, with one spin), at a point near k = (0.06, 0, −0.06) (2 valleys, with one spin, 0.03 eV lower), at a point near k = (0.04, 0.01, −0.04) (2 valleys, 0.18 eV lower) and at Γ (one valley, 0.29 eV lower). Here k is in the reciprocal axes of the conventional cell. Valleys with a barrier of under 15 meV between them count as one. Where the coupling parts the spins, a valley that is named for a point may lie beside it.", "If the real crystal has a gap, even HSE06 may leave it too narrow or closed, since the structure was relaxed without one, which can move the bonds that set it.", "The undoped values hang on the overlap, and the coefficient above all on the assumption that electrons and holes have the same relaxation time.", "The highest power factor is sought among the dopings of 10¹⁷ to 10²¹ per cm³ that give the coefficient the carriers' own sign, and leave the Fermi level within 0.5 eV of the overlap. At 300, 600 and 900 K it is still rising at one of those limits. At 300 K its coefficient is under 100 μV/K in size, so the carriers' own conduction of heat would leave a poor thermoelectric."]}, "run_times": {"this_property": ["r²SCAN single point (8 atoms, 60 k-points): 14 s on 4 vCPUs (AMD EPYC).", "r²SCAN single point (8 atoms, 420 k-points): 17 s on 16 vCPUs (AMD EPYC).", "r²SCAN single point with band energies, 2 runs (8 atoms, 245 k-points): 28 s (bands at 294 k-points) and 62 s (bands at 1,052 k-points) on 16 vCPUs (AMD EPYC).", "r²SCAN single point with band energies, 2 runs (8 atoms, 245 k-points): 32 s (bands at 9 k-points) and 44 s (bands at 11 k-points) on 4 vCPUs (AMD EPYC).", "r²SCAN+SOC single point with band energies, 4 runs (8 atoms, 245 k-points): from 52 s (bands at 63 k-points) to 2.1 min (bands at 259 k-points) on 16 vCPUs (AMD EPYC), summing to 6.2 min.", "BoltzTraP2, band interpolation and Boltzmann transport (8 atoms, 12 bands, 575 irreducible k-points): 27 s on 4 vCPUs (Intel Xeon).", "BoltzTraP2, band interpolation and search for valleys (8 atoms, 12 bands, 575 irreducible k-points): 24 s on 4 vCPUs (Intel Xeon).", "Together these used 2.3 vCPU-hours."]}}